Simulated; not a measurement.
{"material": "amorphous SiO₂/largely crystalline HfO₂ with an oxide layer of 75% Al and 25% Pb", "family": "dipole layers between amorphous silica and largely crystalline hafnia", "design": {"dopant": "Pb", "codopant": "Al", "share": 75}, "added_cations_1e14_per_cm2": {"Al": 5.44, "Pb": 1.81}, "method": "Learned potentials made this structure. NEP89 quenched the two films, and PET-MAD relaxed them, and then, with every mass set to 25 u, melted the middle of the stack at 5000 K, held it at 3200 K for 4.5 ps, cooled it to 1400 K in 9 ps and then to 100 K, and relaxed it. r²SCAN at 500 eV (PAW, Γ point, dipole correction) then relaxed it for up to 12 steps, towards 0.12 eV/Å. Atoms tagged 0 stayed where the potentials put them, and those tagged 2 moved as one body. The undoped stacks' and crystalline oxides' values were calculated beforehand in the DFT code, with the same PAW files. A threshold shift is the vacuum step of a blank, which is the same stack with a layer of HfO₂, less this stack's.", "check_against_measurements": "This method missed its check: for six elements, differences between mean shifts were 0.32 V off, where 0.25 was allowed and predicting no change gives 0.44. That supports a large change's direction, and not its size. The other quantities are unchecked. Measured with Al alone, in other stacks: +40 mV for each 10¹⁴/cm² (Suarez-Segovia et al., IEEE Electron Device Letters), and +0.12 V for 0.56 nm of its oxide (Zheng et al., IEEE Transactions on Electron Devices, 2022). No measured shift was compared for Pb.", "limits": "There is no silicon channel, gate metal or fixed charge, and the layer was put at the interface by hand. The potentials have no explicit long-range electrostatics. PET-MAD's energies favour large dipoles more than r²SCAN's do, so it probably exaggerates differences between layers. The slab's free faces can set its gap. The melt's height is fixed by an assumed volume for each oxide, which the added thickness mostly repeats.", "note": "This is one small glass. Its step scatters from glass to glass by 0.6 to 1.2 V, depending on the layer, so only the mean of many is a prediction. A state's shares are as the DFT code divides it among the atoms, and another division would give other shares.", "zero_of_the_shifts": "The blank only adds HfO₂ to HfO₂, which should shift nothing, yet its vacuum step lies 0.26 ± 0.05 V from that of the stack with no layer, for an unknown cause. So the zero of these shifts is unsure by about that much, and those from the blank were mostly more negative than the measured ones. This layer's mean shift is negative from the blank and positive from the stack with no layer, so the calculation doesn't show which way it moves a threshold.", "threshold_shift_of_all_cells_V": {"mean": -0.208, "standard_error": 0.081, "cells": 128, "mean_from_the_stack_with_no_layer": 0.057}, "r2SCAN": {"vacuum_step_hafnia_less_silica_eV": -1.408, "slab_gap_eV": 4.042, "highest_filled_state_shares": {"Si": 0.0, "O": 0.96, "Hf": 0.04, "Al": 0.0, "Pb": 0.0}, "lowest_empty_state_shares": {"Si": 0.0, "O": 0.45, "Hf": 0.46, "Al": 0.01, "Pb": 0.09}, "threshold_shift_V": -0.208, "largest_force_left_eV_per_angstrom": 0.113, "dopants": {"Al": {"effective_coordination_number": 3.87, "oxygen_bond_angstrom": 1.759, "share_of_its_oxygens_on_Si": 0.55, "share_of_its_oxygens_on_Hf": 0.5}, "Pb": {"effective_coordination_number": 4.43, "oxygen_bond_angstrom": 2.48, "share_of_its_oxygens_on_Si": 0.3, "share_of_its_oxygens_on_Hf": 0.7}}, "Si_O_Si_bridges": 41, "oxygens_on_one_Si": 14, "O_O_bonds": 0}, "structure_from_the_learned_potentials": {"cell_angstrom": [10.5, 10.5, 28.0], "elements": "Si O Si O O O O O O Si O O O O Si Si O Si O Si O O O O Si O Si Si O O Si O O Si Si Si O O O Si O Si O O O Si Si Si Si O O O O O O O O O O O Si Si O O Si O O Si O O O O Hf O O O O O O O O O O O Hf Hf Hf O Hf O O O O O Hf Hf O O Hf O Hf O O O Hf O O O O Hf Hf O O Hf O O O O Hf Hf O O Hf Hf O O Hf O O Hf O O O Hf Hf O O O Hf O Hf O Hf O O O O Al O O O O Al Pb Al Al Al O O O Pb Al O", "tags": "1110101011001010111000011000011000001001101011011110011011100010000111001111212221121112122211122121222212112221222121112112111221111221122122221111111111111111111", "positions_angstrom": [[2.946, 9.639, 11.415], [10.446, 0.845, 10.002], [8.78, 4.281, 13.865], [9.895, 1.526, 5.971], [6.089, 2.37, 12.108], [2.95, 8.216, 5.249], [2.151, 8.908, 12.573], [3.954, 6.67, 8.674], [2.755, 5.46, 12.851], [9.235, 0.204, 10.876], [7.539, 0.433, 5.202], [5.524, 9.154, 5.174], [0.584, 6.886, 11.898], [8.316, 4.594, 7.614], [5.492, 8.55, 11.533], [4.426, 3.384, 8.497], [3.461, 2.782, 12.295], [7.247, 4.302, 8.808], [1.959, 2.662, 9.983], [0.412, 2.685, 6.514], [1.203, 8.597, 7.16], [1.874, 0.763, 8.138], [1.94, 2.366, 6.097], [7.171, 5.502, 9.938], [8.3, 5.59, 11.086], [10.326, 4.081, 5.949], [7.068, 9.426, 5.644], [8.041, 10.284, 8.244], [0.317, 2.795, 8.143], [5.545, 8.406, 9.899], [2.202, 2.187, 11.494], [9.375, 7.399, 7.194], [2.1, 6.208, 6.743], [9.219, 7.242, 5.577], [4.06, 9.236, 5.903], [2.875, 1.327, 6.948], [0.883, 2.658, 12.26], [3.12, 4.274, 8.168], [8.546, 5.795, 5.252], [4.263, 5.974, 13.035], [6.809, 9.071, 12.294], [1.636, 7.568, 5.97], [8.14, 6.814, 12.038], [5.764, 4.244, 8.143], [7.66, 3.049, 9.736], [4.841, 3.341, 11.687], [8.265, 1.59, 6.079], [4.205, 8.249, 8.958], [0.385, 6.619, 10.302], [4.642, 3.174, 10.093], [7.998, 10.239, 9.854], [0.289, 7.352, 5.044], [3.415, 0.221, 5.904], [9.703, 5.493, 10.293], [3.036, 8.9, 9.938], [9.588, 9.929, 7.908], [4.758, 7.27, 12.178], [4.522, 9.846, 11.872], [8.638, 1.329, 11.849], [7.849, 1.303, 7.658], [10.303, 8.498, 7.958], [2.657, 5.803, 8.218], [1.578, 5.986, 9.416], [7.112, 9.356, 7.276], [8.732, 4.411, 6.07], [4.313, 8.902, 7.454], [8.168, 8.371, 5.042], [0.978, 1.709, 9.112], [2.338, 0.604, 11.31], [10.451, 7.982, 9.496], [4.19, 2.051, 7.594], [7.878, 3.098, 5.578], [0.441, 9.527, 17.757], [8.376, 3.35, 17.735], [9.225, 5.878, 17.039], [5.169, 4.771, 12.356], [0.732, 4.214, 22.956], [3.584, 3.193, 18.847], [4.234, 4.215, 22.957], [0.734, 9.464, 22.957], [9.486, 1.805, 20.947], [4.32, 0.465, 19.234], [7.84, 0.812, 19.24], [7.734, 9.462, 22.956], [7.762, 10.051, 17.776], [0.371, 2.359, 14.064], [5.839, 6.809, 18.764], [4.235, 9.463, 22.957], [2.462, 0.243, 15.483], [5.985, 9.78, 21.137], [5.982, 1.807, 20.948], [9.485, 9.78, 21.136], [4.204, 7.736, 17.642], [3.675, 9.171, 15.658], [2.508, 4.812, 18.648], [2.483, 8.313, 22.528], [4.231, 7.023, 22.894], [4.508, 6.318, 14.624], [9.485, 3.063, 22.53], [3.07, 5.497, 16.808], [4.234, 5.648, 21.427], [7.736, 4.214, 22.958], [7.736, 7.021, 22.897], [4.236, 1.773, 22.904], [9.656, 6.654, 18.69], [2.484, 4.532, 21.138], [1.379, 7.087, 14.576], [8.232, 4.26, 12.208], [9.485, 4.527, 21.134], [5.984, 3.063, 22.53], [9.485, 8.312, 22.528], [6.194, 0.152, 16.709], [0.734, 7.021, 22.901], [4.236, 0.401, 21.431], [2.478, 7.059, 20.943], [1.115, 7.579, 17.783], [0.735, 1.772, 22.903], [9.556, 0.576, 17.23], [0.503, 8.863, 13.747], [2.494, 7.495, 16.275], [2.486, 1.81, 20.949], [1.013, 9.213, 15.799], [9.616, 2.106, 18.661], [2.484, 3.065, 22.532], [2.391, 10.121, 17.676], [0.846, 0.422, 14.108], [2.498, 1.489, 18.749], [5.986, 4.53, 21.139], [5.985, 7.056, 20.945], [4.594, 9.718, 17.566], [0.989, 2.917, 18.399], [0.718, 5.499, 19.332], [7.717, 6.065, 19.294], [7.736, 0.398, 21.43], [0.734, 5.65, 21.427], [7.806, 4.911, 14.941], [3.875, 1.135, 14.351], [7.734, 1.771, 22.899], [0.736, 0.4, 21.43], [6.2, 5.56, 17.112], [7.736, 5.647, 21.428], [9.488, 7.056, 20.945], [5.984, 8.313, 22.527], [2.485, 9.784, 21.14], [10.372, 4.734, 13.784], [6.34, 8.761, 18.465], [3.499, 1.488, 16.841], [3.665, 2.581, 15.399], [9.138, 8.466, 14.141], [8.931, 2.708, 14.251], [4.938, 3.648, 15.563], [4.227, 5.698, 19.34], [7.895, 4.826, 16.717], [5.965, 0.574, 13.716], [7.684, 2.67, 11.405], [1.145, 5.901, 13.26], [4.788, 5.285, 16.002], [0.652, 0.47, 19.29], [9.655, 9.45, 11.828], [1.896, 2.676, 15.26], [5.838, 2.512, 18.706], [8.384, 8.407, 12.596], [9.178, 8.613, 18.249]]}, "structure_after_r2SCAN": {"cell_angstrom": [10.5, 10.5, 28.0], "elements": "Si O Si O O O O O O Si O O O O Si Si O Si O Si O O O O Si O Si Si O O Si O O Si Si Si O O O Si O Si O O O Si Si Si Si O O O O O O O O O O O Si Si O O Si O O Si O O O O Hf O O O O O O O O O O O Hf Hf Hf O Hf O O O O O Hf Hf O O Hf O Hf O O O Hf O O O O Hf Hf O O Hf O O O O Hf Hf O O Hf Hf O O Hf O O Hf O O O Hf Hf O O O Hf O Hf O Hf O O O O Al O O O O Al Pb Al Al Al O O O Pb Al O", "tags": "1110101011001010111000011000011000001001101011011110011011100010000111001111212221121112122211122121222212112221222121112112111221111221122122221111111111111111111", "positions_angstrom": [[3.028, 9.669, 11.376], [10.465, 0.828, 10.007], [8.797, 4.235, 13.778], [9.895, 1.526, 5.971], [6.121, 2.372, 12.079], [2.95, 8.216, 5.249], [2.29, 8.962, 12.597], [3.954, 6.67, 8.674], [2.754, 5.456, 12.622], [9.246, 0.173, 10.854], [7.539, 0.433, 5.202], [5.524, 9.154, 5.174], [0.586, 6.954, 11.887], [8.316, 4.594, 7.614], [5.525, 8.552, 11.438], [4.426, 3.384, 8.497], [3.476, 2.823, 12.28], [7.248, 4.292, 8.792], [1.957, 2.681, 9.971], [0.412, 2.685, 6.514], [1.203, 8.597, 7.16], [1.874, 0.763, 8.138], [1.94, 2.366, 6.097], [7.204, 5.497, 9.913], [8.328, 5.552, 11.061], [10.326, 4.081, 5.949], [7.068, 9.426, 5.644], [8.041, 10.284, 8.244], [0.317, 2.795, 8.143], [5.601, 8.411, 9.811], [2.234, 2.2, 11.471], [9.375, 7.399, 7.194], [2.1, 6.208, 6.743], [9.219, 7.242, 5.577], [4.06, 9.236, 5.903], [2.875, 1.327, 6.948], [0.908, 2.634, 12.248], [3.12, 4.274, 8.168], [8.546, 5.795, 5.252], [4.251, 5.977, 12.869], [6.829, 9.016, 12.244], [1.636, 7.568, 5.97], [8.171, 6.753, 12.044], [5.764, 4.244, 8.143], [7.655, 3.028, 9.701], [4.872, 3.326, 11.656], [8.265, 1.59, 6.079], [4.223, 8.242, 8.937], [0.39, 6.64, 10.284], [4.651, 3.116, 10.074], [7.99, 10.238, 9.852], [0.289, 7.352, 5.044], [3.415, 0.221, 5.904], [9.75, 5.481, 10.304], [3.06, 8.895, 9.919], [9.588, 9.929, 7.908], [4.745, 7.278, 12.033], [4.607, 9.876, 11.756], [8.663, 1.297, 11.842], [7.849, 1.303, 7.658], [10.303, 8.498, 7.958], [2.657, 5.803, 8.218], [1.593, 6.008, 9.424], [7.112, 9.356, 7.276], [8.732, 4.411, 6.07], [4.313, 8.902, 7.454], [8.168, 8.371, 5.042], [0.981, 1.711, 9.111], [2.402, 0.625, 11.258], [10.442, 7.993, 9.493], [4.19, 2.051, 7.594], [7.878, 3.098, 5.578], [0.497, 9.47, 17.462], [8.414, 3.307, 17.523], [9.312, 5.791, 16.752], [5.204, 4.784, 12.254], [0.789, 4.157, 22.642], [3.661, 3.104, 18.499], [4.291, 4.158, 22.642], [0.79, 9.407, 22.642], [9.542, 1.748, 20.632], [4.372, 0.39, 18.947], [7.91, 0.733, 18.92], [7.791, 9.406, 22.641], [7.844, 9.989, 17.428], [0.323, 2.214, 14.002], [5.878, 6.788, 18.488], [4.292, 9.406, 22.642], [2.533, 0.127, 15.142], [6.041, 9.723, 20.822], [6.039, 1.75, 20.632], [9.542, 9.723, 20.821], [4.24, 7.708, 17.421], [3.763, 9.078, 15.394], [2.554, 4.719, 18.393], [2.54, 8.256, 22.213], [4.287, 6.966, 22.58], [4.459, 6.311, 14.462], [9.542, 3.006, 22.214], [3.098, 5.43, 16.575], [4.291, 5.591, 21.112], [7.793, 4.157, 22.642], [7.793, 6.964, 22.582], [4.292, 1.716, 22.589], [9.732, 6.609, 18.382], [2.54, 4.475, 20.824], [1.394, 6.965, 14.442], [8.266, 4.204, 12.132], [9.542, 4.47, 20.82], [6.041, 3.006, 22.215], [9.542, 8.255, 22.213], [6.285, 0.095, 16.35], [0.791, 6.964, 22.586], [4.292, 0.344, 21.116], [2.535, 7.002, 20.628], [1.166, 7.546, 17.571], [0.792, 1.716, 22.588], [9.634, 0.545, 16.908], [0.503, 8.718, 13.563], [2.574, 7.437, 16.059], [2.543, 1.754, 20.634], [1.109, 9.107, 15.542], [9.68, 2.032, 18.384], [2.541, 3.008, 22.217], [2.436, 10.073, 17.369], [0.778, 0.312, 13.905], [2.567, 1.414, 18.438], [6.042, 4.474, 20.824], [6.042, 6.999, 20.63], [4.67, 9.696, 17.25], [1.055, 2.859, 18.124], [0.765, 5.431, 19.034], [7.774, 6.018, 18.974], [7.792, 0.341, 21.115], [0.79, 5.593, 21.112], [7.77, 4.902, 14.774], [3.977, 1.035, 14.071], [7.791, 1.714, 22.584], [0.792, 0.343, 21.115], [6.205, 5.494, 16.877], [7.793, 5.59, 21.113], [9.544, 6.999, 20.63], [6.041, 8.256, 22.212], [2.542, 9.727, 20.825], [10.38, 4.673, 13.681], [6.409, 8.732, 18.135], [3.703, 1.304, 16.558], [3.741, 2.445, 15.155], [9.128, 8.457, 14.115], [8.903, 2.673, 14.217], [4.936, 3.598, 15.283], [4.285, 5.626, 19.043], [7.917, 4.796, 16.543], [6.129, 0.54, 13.66], [7.703, 2.629, 11.357], [1.155, 5.805, 13.146], [4.795, 5.215, 15.779], [0.706, 0.411, 18.989], [9.647, 9.388, 11.771], [1.949, 2.423, 15.116], [5.911, 2.455, 18.38], [8.376, 8.353, 12.577], [9.225, 8.553, 17.908]]}, "run_times": ["melt and quench of 2 cells with the learned potential PET-MAD, 64 runs (163 atoms): 2,264 to 5,360 s each on 4 vCPUs (AMD EPYC, Intel Xeon).", "r²SCAN relaxation, 128 runs (163 atoms): 98 to 851 s each on 16 vCPUs (AMD EPYC, Intel Xeon).", "HSE06 single point, 4 runs (163 atoms): 408 to 839 s each on 16 vCPUs (AMD EPYC, Intel Xeon)."]}